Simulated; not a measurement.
{"fragment": "CH2NCH2", "formula": "C2H4N", "face": "PtSi(011)", "about": "Part of a network of reactions for the thermal atomic layer deposition of PtSi on itself. The slab was cut from the crystal at rev-vdW-DF2's lattice (a = 5.657, b = 3.626, c = 5.967 Å), and is 8.2 Å thick, with its lowest 50% of atoms held and Si outermost. In rev-vdW-DF2 it had the lowest surface energy of 37 endings of 9 low-index faces that aren't polar, each in its smallest cell, at chemical potentials midway between those of the film's equilibria with its two neighbouring solids. In rev-vdW-DF2's tests of this slab with Cl, CO and an adatom, a finer k-mesh than the energies' moved an energy of adsorption by up to 0.02 eV (1.4%), and more held layers by 0.11 eV (9.7%), where the percentages are of those energies' mean size.", "method": "Plane-wave PAW DFT. rev-vdW-DF2 made the structures and vibrations, from starts that learned potentials proposed, and r²SCAN+rVV10, optB88-vdW and RPBE are single points on those structures. optB88-vdW is close kin to rev-vdW-DF2, so their agreement shows little, and RPBE has no dispersion, so it binds large fragments too weakly. A star marks what is adsorbed. Each fragment is alone in its cell on a clean face, where a film that grows is crowded and rough. Energies are electronic, with no zero-point energy unless they say so. The slab is Pt48Si48, with its lowest 48 atoms held, in a cell of 1.58 nm² by 25 Å, with a dipole correction. Its k-mesh is 2×2 shifted for structures and 2×2 shifted for energies, which are extrapolated from a Gaussian smearing of 0.2 eV. Each energy had a search for lower electronic states. rev-vdW-DF2's also tested for a magnet, and the other methods have spin only where it found one. Free molecules and solids were relaxed in rev-vdW-DF2 too, in cells and meshes of their own, and each method has one cutoff for them and the slab. Atoms count as bonded within 1.22 times the sum of their covalent radii plus 0.1 Å, and hollows of different stacking aren't told apart. Wavenumbers are with the slab held still, so by the reduced mass the stretch of a bond to one of its atoms is too low, by up to about half where that atom is much the lighter.", "search": "The learned potential PET-MAD relaxed 112 starts, which were made by docking it at random sites. It then tried 64 changes to the lowest. Another learned potential relaxed 144 more starts. DFT relaxed 5 of the proposed structures.", "known_errors": ["Against 9 binding energies of H, O and small molecules on Ru, Rh and Ir, derived from measurements, the mean absolute error was 0.33 eV (29% of the mean size) in rev-vdW-DF2, 0.49 (43%) in r²SCAN+rVV10, 0.33 (29%) in optB88-vdW and 0.29 (25%) in RPBE. In rev-vdW-DF2, all of them were too strong. RPBE's error is mostly that of NH₃ and two alkanes, which it binds too weakly or not at all. In rev-vdW-DF2, 7 differences between them of over 0.2 eV (0.61 on average) were 25% off, and 100% had the right sign. So rev-vdW-DF2 missed our pass mark (0.2 eV and 25%, with differences under 50% off and 85% right in sign). Trends between faces are barely tested. No measured case had a halogen, a precursor or a large ligand, or was on Mo or a compound.", "A random 75 early fragments were searched again, about three times as hard and from another seed. In rev-vdW-DF2 that found a state over 0.1 eV lower (3% of a mean formation energy) in 6 of them, by at most 0.8 eV. The larger ones among them had had about 50 to 65 starts on PET-MAD, where later ones have 112."], "first_starts_that_became_something_else_on_PET-MAD": {"cyclo[CH2CH2N]*": 1}, "formation_energy_eV": {"reaction": "2 CH4(g) + NH3(g) → CH2NCH2* + 3.5 H2(g)", "rev-vdW-DF2": 2.15, "r²SCAN+rVV10": 2.32, "optB88-vdW": 2.1, "RPBE": 2.99, "range": "0.89 eV, 37% of their mean size (0.22 eV without RPBE)", "signs": "agree"}, "in_rev-vdW-DF2": {"bonded": "N to 1 Si; C to 1 Si", "bonds_to_the_slab_Å": {"N4–Si(s)": [1.91], "C5–Si(s)": [1.97]}, "own_bonds_Å": {"C1–H2": 1.09, "C1–H3": 1.09, "C1–N4": 1.3, "N4–C5": 1.5, "C5–H6": 1.1, "C5–H7": 1.1}, "bader_charge_e": -0.79, "bader_charges_e": {"C1": 0.6, "H2": 0.09, "H3": 0.07, "N4": -1.35, "C5": -0.3, "H6": 0.05, "H7": 0.04}, "work_function_eV": {"clean": 5.07, "with_it": 4.24}, "largest_move_of_a_slab_atom_Å": 0.23, "poses_and_their_eV_above_it_on_the_structures_mesh": [["N to 1 Si; C to 1 Si", 0.0], ["C to 1 Si; N to 1 Si", 0.0], ["C to 1 Si; N to 1 Si", 0.03], ["C to 1 Si (×2); N to 1 Pt", 0.19], ["C to 1 Si (×2)", 0.28]], "structure_Å": "C1 0.00 0.00 2.58; H2 -0.07 -1.09 2.47; H3 0.32 0.44 3.53; N4 -0.30 0.75 1.57; C5 -0.14 2.24 1.69; H6 -1.08 2.66 2.08; H7 0.67 2.44 2.41; Si(s) -0.83 0.03 -0.12; Si(s) 0.26 3.02 -0.08"}, "run_times": ["a search for a fragment's poses with the learned potential PET-MAD (103 atoms): 703 s on 16 vCPUs (Intel Xeon).", "relaxations with a learned potential, and not DFT (103 atoms): 27 s on one shared H100.", "rev-vdW-DF2 relaxation of a slab, 6 runs (96 to 103 atoms): 43 to 714 s each on 16 vCPUs (AMD EPYC, Intel Xeon).", "rev-vdW-DF2 single point on a slab, with a search for lower electronic states, 3 runs (96 to 103 atoms): 25 to 296 s each on 16 vCPUs (AMD EPYC).", "r²SCAN+rVV10 single point on a slab, with a search for lower electronic states, 2 runs (96 to 103 atoms): 137 to 183 s each on 16 vCPUs (AMD EPYC).", "optB88-vdW single point on a slab, with a search for lower electronic states, 2 runs (96 to 103 atoms): 42 to 59 s each on 16 vCPUs (AMD EPYC).", "RPBE single point on a slab, with a search for lower electronic states, 2 runs (96 to 103 atoms): 25 to 34 s each on 16 vCPUs (AMD EPYC).", "rev-vdW-DF2 force constants of an adsorbate by finite differences in the DFT code, 2 runs (103 atoms): 646 to 1,158 s each on 16 vCPUs (AMD EPYC, Intel Xeon)."]}